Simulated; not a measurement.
{"formula": "LaNiRh2B", "space_group": "P4/mmm", "property": "Bader charges", "method": {"name": "r²SCAN, with Bader's analysis of the density", "program": "our DFT code", "known_error": "In our tests on over 100 crystals, our DFT code's and VASP's mean charges of an element differed by 0.01 e in the median, and by about 0.3 e at most, in perchlorates, where our DFT code's match a calculation with all the electrons."}, "notes": ["A Bader charge is not an oxidation state: in a salt it's usually smaller, and in an alloy it also counts how the atoms share the space.", "Our own script averages the atoms' charges, and gives any maximum of the density on a bond between two like atoms of a non-metal or metalloid to those atoms.", "Electrons between the atoms, as in an electride, count as an atom's unless the density has a maximum there."], "values": {"mean_charges_e": {"La": 1.46, "Ni": -0.12, "Rh": -0.54, "B": -0.27}, "mean_basin_volumes_Å3": {"La": 18.2, "Ni": 13.2, "Rh": 17.5, "B": 7.8}}, "structure": {"cell": {"a": 4.263, "c": 4.08}, "sites": [["La", "1a", 0, 0, 0], ["Ni", "1c", 0.5, 0.5, 0], ["Rh", "2e", 0, 0.5, 0.5], ["B", "1d", 0.5, 0.5, 0.5]], "relaxed_in": "r²SCAN", "starting_structure": "a calculated one from the Alexandria database"}, "ground_state": {"method": "r²SCAN", "program": "our DFT code", "energy_above_hull_meV_per_atom": 21, "magnetic_order": "none"}, "run_times": {"this_property": ["Our DFT code, r²SCAN single point with Bader charges (5 atoms, 1,152 k-points): 18 s on 4 vCPUs (AMD EPYC)."]}}